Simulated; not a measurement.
{"material": "amorphous Si₈₅B₁₅ oxynitride with 6% N", "family": "silicate glasses and oxynitrides", "design": {"base": "Si", "second": "B", "second_percent": 15, "third": null, "third_percent": 0, "fourth": null, "fourth_percent": 0, "nitrogen": 6}, "nominal_atomic_percent": {"B": 5.23, "N": 3.91, "O": 61.24, "Si": 29.63}, "method": "One cell of this glass, which learned potentials quenched from the melt and DFT then relaxed. One cell's values scatter about the glass's. Springs kept the hot anions from pairing. So fast a quench leaves more disorder than a real glass has, and the composition may really crystallise or unmix. VASP then calculated the cells in r²SCAN+rVV10 at one k-point, without spin. A cell counts as relaxed if no force is over 0.15 eV/Å. A learned potential proposes how the ions follow a strain or a field, and directions in which it slides are pinned. That can leave one cell's modulus a fifth too high. The moduli are Voigt's averages, an upper bound. Neighbours are counted within 1.32 times the cation's usual distance to its three nearest anions, and their means are over the cations. The mean bond length averages each kind of bond's median. The formation energy is from the elements' crystals and molecules, whose runs had their own cutoff and k-meshes, with no correction. The electrons' responses are plain r²SCAN's. The spectrum is of independent electrons on a finer mesh, with the empty bands raised by HSE06's shift. Tauc's line is fitted where α is 30,000 to 200,000 per cm, and no gap is given where it ends well below the cells' lowest transitions. The index is at 633 nm, from ε∞ in a finite field, with that spectrum's dispersion.", "check_against_measurements": {"summary": "Against measurements on dense films and bulk glasses of oxides and oxynitrides, this method's mean error, and its root-mean-square error in a change, were: density 1% low and 5% (45 cases); Young's modulus 18% low and 21% (29 cases); index 1% high and 3% (34 cases); dielectric constant κ 3% low and 37% (76 cases); Tauc gap 13% low and 23% (31 cases, and 1 with no value). Over amorphous materials of all sorts, they were 1% high and 2% for 50 bond lengths, and 1% high and 13% for 53 coordination numbers. No formation energy or thermal conductivity was compared.", "properties": {"density": {"bar": "met", "least_change_taken_as_resolved": "12%"}, "Young's modulus": {"bar": "missed, with an error in a change of 21% (23% among films), against a bar of 11% and 64% for predicting no change", "least_change_taken_as_resolved": "26%"}, "refractive index": {"bar": "missed, with an error in a change of 4.1% among films, against a bar of 3.5% and 19% for predicting no change", "least_change_taken_as_resolved": "7%"}, "dielectric constant κ": {"bar": "missed, with an error in a change of 37% (45% among films), against a bar of 15% and 90% for predicting no change", "least_change_taken_as_resolved": "57%"}, "Tauc gap": {"bar": "missed, with an error in a change of 23%, against a bar of 9% and 39% for predicting no change", "least_change_taken_as_resolved": "26%"}, "mean bond length": {"bar": "missed, with an error in a change of 2.7% among films, against a bar of 2% and 22% for predicting no change", "least_change_taken_as_resolved": "4%"}, "mean coordination number": {"bar": "missed, with an error in a change of 13% (15% among films), against a bar of 10% and 69% for predicting no change", "least_change_taken_as_resolved": "17%"}}}, "atoms_in_the_cell": {"B": 6, "N": 4, "O": 63, "Si": 30}, "density_g_per_cm3": 2.244, "youngs_modulus_gpa": 73.767, "mean_coordination": 3.833, "mean_bond_length_angstrom": 1.598, "formation_energy_ev_per_atom": -2.767, "static_dielectric_constant": 3.954, "refractive_index": 1.497, "tauc_gap_ev": 7.235, "bulk_modulus_gpa": 44.961, "shear_modulus_gpa": 30.071, "electronic_dielectric_constant": 2.215, "hse06_gap_between_levels_at_gamma_ev": 6.319, "failures": [], "structure_from_the_learned_potential": {"cubic_cell_side_angstrom": 11.353, "positions_angstrom": {"B": [[10.395, 8.299, 10.449], [8.916, 0.385, 1.212], [1.73, 0.443, 0.312], [11.225, 0.787, 10.086], [1.165, 8.098, 2.136], [9.753, 2.632, 1.703]], "N": [[6.72, 4.903, 1.053], [1.593, 9.498, 2.113], [4.844, 11.238, 4.601], [11.311, 1.021, 7.294]], "O": [[6.012, 0.697, 8.578], [5.847, 4.966, 3.542], [5.069, 6.074, 8.566], [6.145, 2.439, 0.072], [0.12, 0.675, 3.33], [8.43, 4.96, 3.233], [2.554, 1.479, 6.079], [2.47, 10.762, 11.172], [0.813, 1.19, 10.985], [5.955, 0.939, 2.194], [5.005, 4.34, 10.383], [4.011, 9.751, 6.647], [10.421, 3.044, 2.811], [6.613, 3.407, 7.893], [5.713, 8.71, 4.967], [10.394, 8.377, 0.459], [11.284, 10.887, 9.513], [7.322, 4.001, 5.438], [2.622, 5.423, 6.383], [9.288, 3.257, 7.95], [9.872, 1.337, 1.295], [6.915, 7.342, 9.864], [1.608, 3.046, 2.78], [7.818, 5.64, 8.071], [8.739, 8.175, 2.637], [8.544, 0.78, 7.63], [11.318, 7.645, 2.669], [1.102, 3.521, 7.366], [7.747, 4.033, 10.075], [8.935, 3.5, 1.068], [4.391, 9.958, 9.171], [2.782, 4.73, 8.883], [6.635, 10.507, 6.585], [4.739, 3.761, 6.058], [9.397, 6.111, 1.184], [7.345, 6.609, 4.954], [2.475, 8.309, 8.364], [7.477, 8.921, 0.524], [9.228, 8.553, 9.785], [1.961, 7.111, 1.578], [9.02, 10.614, 1.962], [7.855, 0.529, 0.37], [2.138, 10.896, 8.031], [6.451, 1.643, 6.13], [4.816, 6.359, 5.566], [0.193, 7.954, 9.81], [3.737, 2.057, 3.804], [2.279, 11.116, 4.18], [0.38, 2.608, 5.073], [0.213, 9.233, 7.525], [6.616, 9.896, 2.839], [4.159, 3.829, 1.881], [3.352, 6.318, 10.739], [5.404, 11.348, 11.082], [10.229, 1.629, 9.68], [6.493, 7.676, 7.201], [3.217, 4.665, 4.093], [3.739, 8.597, 0.456], [4.528, 6.422, 1.746], [1.928, 0.671, 1.65], [7.02, 9.919, 9.514], [4.128, 10.489, 2.099], [0.795, 6.331, 7.891]], "Si": [[7.91, 9.413, 2.006], [0.516, 10.81, 7.984], [3.156, 3.39, 3.102], [6.229, 3.22, 6.339], [5.682, 10.816, 9.582], [5.291, 5.025, 2.027], [3.024, 9.874, 1.105], [3.896, 5.046, 5.503], [6.091, 7.328, 5.67], [6.327, 0.982, 0.618], [0.326, 2.306, 3.491], [1.063, 2.133, 6.468], [7.691, 8.693, 10.298], [7.267, 5.139, 4.304], [3.391, 7.068, 0.799], [3.25, 9.712, 8.072], [1.352, 11.066, 2.865], [9.967, 7.525, 1.774], [6.584, 6.657, 8.445], [5.388, 10.973, 2.972], [0.882, 7.921, 8.34], [1.761, 5.0, 7.653], [9.823, 1.69, 8.091], [5.314, 10.066, 5.74], [3.356, 0.818, 4.77], [6.432, 3.942, 11.014], [7.966, 4.072, 8.477], [8.37, 4.923, 1.616], [6.968, 0.588, 7.258], [4.05, 5.385, 9.628]]}}, "structure_relaxed_by_dft": {"cubic_cell_side_angstrom": 11.341, "positions_angstrom": {"B": [[10.385, 8.293, 10.445], [8.92, 0.373, 1.193], [1.741, 0.459, 0.305], [11.21, 0.804, 10.082], [1.173, 8.096, 2.134], [9.75, 2.618, 1.695]], "N": [[6.721, 4.893, 1.056], [1.598, 9.496, 2.108], [4.85, 11.238, 4.6], [11.298, 1.013, 7.291]], "O": [[5.986, 0.689, 8.567], [5.843, 4.953, 3.543], [5.054, 6.068, 8.541], [6.146, 2.435, 0.048], [0.117, 0.666, 3.332], [8.427, 4.943, 3.233], [2.563, 1.477, 6.086], [2.486, 10.765, 11.156], [0.821, 1.206, 10.968], [5.971, 0.955, 2.193], [5.005, 4.352, 10.379], [3.995, 9.758, 6.643], [10.401, 3.027, 2.816], [6.601, 3.4, 7.897], [5.681, 8.701, 4.948], [10.389, 8.374, 0.468], [11.252, 10.881, 9.516], [7.309, 4.004, 5.449], [2.61, 5.412, 6.383], [9.278, 3.263, 7.92], [9.88, 1.324, 1.276], [6.9, 7.328, 9.851], [1.602, 3.042, 2.766], [7.799, 5.641, 8.037], [8.728, 8.151, 2.638], [8.527, 0.778, 7.638], [11.315, 7.644, 2.673], [1.094, 3.506, 7.371], [7.75, 4.05, 10.058], [8.934, 3.492, 1.061], [4.38, 9.931, 9.172], [2.776, 4.724, 8.877], [6.628, 10.488, 6.577], [4.722, 3.752, 6.064], [9.403, 6.099, 1.182], [7.336, 6.611, 4.941], [2.468, 8.288, 8.347], [7.455, 8.895, 0.528], [9.214, 8.544, 9.783], [1.967, 7.111, 1.568], [9.019, 10.586, 1.941], [7.853, 0.524, 0.358], [2.122, 10.879, 8.045], [6.443, 1.639, 6.127], [4.81, 6.347, 5.561], [0.196, 7.946, 9.808], [3.73, 2.051, 3.791], [2.278, 11.107, 4.185], [0.395, 2.6, 5.07], [0.198, 9.218, 7.521], [6.616, 9.894, 2.841], [4.156, 3.829, 1.868], [3.357, 6.327, 10.725], [5.397, 11.33, 11.079], [10.218, 1.648, 9.664], [6.473, 7.686, 7.187], [3.215, 4.653, 4.088], [3.76, 8.6, 0.469], [4.533, 6.421, 1.751], [1.935, 0.676, 1.65], [7.011, 9.908, 9.505], [4.128, 10.507, 2.105], [0.778, 6.317, 7.887]], "Si": [[7.901, 9.392, 2.007], [0.499, 10.792, 7.989], [3.152, 3.386, 3.086], [6.214, 3.215, 6.342], [5.667, 10.798, 9.578], [5.292, 5.021, 2.026], [3.038, 9.879, 1.106], [3.884, 5.039, 5.501], [6.079, 7.327, 5.657], [6.327, 0.984, 0.611], [0.328, 2.3, 3.488], [1.068, 2.121, 6.47], [7.675, 8.679, 10.289], [7.264, 5.133, 4.305], [3.4, 7.07, 0.799], [3.239, 9.698, 8.07], [1.357, 11.057, 2.863], [9.967, 7.515, 1.78], [6.568, 6.657, 8.424], [5.394, 10.98, 2.973], [0.872, 7.905, 8.332], [1.746, 4.988, 7.653], [9.81, 1.696, 8.076], [5.302, 10.056, 5.733], [3.361, 0.819, 4.771], [6.435, 3.942, 10.998], [7.96, 4.078, 8.459], [8.371, 4.914, 1.614], [6.954, 0.58, 7.255], [4.044, 5.384, 9.616]]}}, "run_times": ["melt and quench on the learned potential PET-MAD-S 1.6 (with VASP's single points, to correct its pressure), 6 runs (98 to 103 atoms): 6,037 to 6,638 s each on 4 vCPUs (AMD EPYC).", "r²SCAN+rVV10 relaxation in VASP, 6 runs (98 to 103 atoms): 210 to 751 s each on 16 vCPUs (AMD EPYC, Intel Xeon).", "r²SCAN response to a field in VASP, 4 runs (98 to 103 atoms): 755 to 2,347 s each on 16 vCPUs (AMD EPYC, Intel Xeon).", "r²SCAN response to a field in VASP (again, by damped steps, as the Born charges had missed their sum rule), 3 runs (98 to 103 atoms): 2,187 to 3,184 s each on 16 vCPUs (AMD EPYC).", "r²SCAN+rVV10 force constants in VASP, 4 runs (98 to 103 atoms): 532 to 809 s each on 16 vCPUs (AMD EPYC).", "r²SCAN+rVV10 elastic constants in VASP, 6 runs (98 to 103 atoms): 805 to 1,192 s each on 16 vCPUs (AMD EPYC, Intel Xeon).", "HSE06 levels in VASP, 4 runs (98 to 103 atoms): 121 to 398 s each on 16 vCPUs (AMD EPYC, Intel Xeon).", "r²SCAN optical spectrum in VASP, 4 runs (98 to 103 atoms): 625 to 789 s each on 16 vCPUs (AMD EPYC)."]}